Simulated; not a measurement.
{"formula": "Mg2Co5NiB2", "space_group": "P4/mbm", "property": "orbital make-up of the electronic states", "method": {"name": "r²SCAN, with Löwdin's projections of the states", "program": "our DFT code", "known_error": "In our tests on 61 crystals, our DFT code and VASP agreed within 0.05 eV on a centre and 1 point on a share nine times in ten, but another choice of orbitals often changes a share by 10 to 60% of itself, and typically moves a centre by 0.1 eV, or by 0.3 for an early metal's d and 0.7 for a metal's p."}, "notes": ["Our DFT code projects the states on free atoms' orbitals, made orthogonal by Löwdin's method, and our own script averages over energy, so counts and shares are approximate.", "A shell's centre is the mean energy of the middle 80% of its filled states, over all its element's atoms, and its marks are the means around their 10% and 90% points. Its count includes its share of the bonds, so a formally empty shell has one too.", "Energies are from the Fermi level, and states are counted down to −12 eV, or −17 for B 2p. A shell may have gaps between its marks, so its centre is a mean and needn't be a level. Weight in a distant band can pull a mark far out, and the centre too.", "Densities of states are of both spins, and are converged to about 5%, except beside narrow peaks and in dips. Those at the Fermi level are averaged over about 0.1 eV, so beside a steep edge they take in its tail.", "The rest of the states lies in shells that aren't named, such as most elements' outer s, or in no orbital, as between the atoms. Most metals' empty p shells aren't projected on, so their neighbours' counts and shares take in part of that weight.", "The remaining notes are on the crystal's structure and ground state.", "r²SCAN puts the magnetic metals Cr, Fe and Co too low in energy beside many of their compounds, so one that has been made can seem unstable, most of all where that element is among its competing phases.", "r²SCAN can give a metal moments that are too large, or that the real one lacks, and can choose the wrong order."], "structure": {"cell": {"a": 8.61, "c": 2.843}, "sites": [["Mg", "4g", 0.1759, 0.6759, 0], ["Co", "2c", 0, 0.5, 0.5], ["Co", "8j", 0.069, 0.2173, 0.5], ["Ni", "2a", 0, 0, 0], ["B", "4g", 0.3766, 0.8766, 0]], "relaxed_in": "r²SCAN", "starting_structure": "a calculated one from the Alexandria database"}, "values": {"filled_shells": {"Co 3d": {"electrons_per_atom": 7.9, "centre_eV": -2.07, "lower_mark_eV": -4.3, "upper_mark_eV": -0.6}, "Ni 3d": {"electrons_per_atom": 8.8, "centre_eV": -2.27, "lower_mark_eV": -3.8, "upper_mark_eV": -0.6}, "B 2p": {"electrons_per_atom": 2.9, "centre_eV": -4.28, "lower_mark_eV": -6.7, "upper_mark_eV": -1.5}}, "states_at_the_fermi_level_per_eV_per_atom": 0.55, "mean_states_per_eV_per_atom_in_ranges_from_the_fermi_level": {"−1.5 to 0 eV": 1.29, "−0.3 to 0 eV": 0.8, "0 to 0.3 eV": 0.49, "0 to 1.5 eV": 0.51}, "shares_at_the_fermi_level_percent": {"Co 3d": 59, "Ni 3d": 22, "B 2p": 7, "the rest": 12}, "states_at_the_fermi_level_per_eV_per_atom_of_its_element": {"Co 3d": 0.65, "Ni 3d": 1.23, "B 2p": 0.18}}, "ground_state": {"method": "r²SCAN", "program": "our DFT code", "energy_above_hull_meV_per_atom": 126, "magnetic_order": "ferrimagnetic"}, "notes_on_the_results": {"notes": ["Within 1.5 eV of the Fermi level the density of states, per eV and atom and averaged over about 0.1 eV, is highest (1.82) at −1.30 eV. Within 1.5 eV of the Fermi level it is lowest (0.35) at +1.40 eV."]}, "run_times": {"this_property": ["Our DFT code, r²SCAN single point with density of states (20 atoms, 192 k-points, 1,472-point k-mesh for the density of states, spin-polarised): 8.5 min on 16 vCPUs (Intel Xeon)."]}}